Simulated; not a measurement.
{"formula": "In2GaSn2", "space_group": "C2/m", "property": "orbital make-up of the electronic states", "method": {"name": "r²SCAN, with Löwdin's projections of the states", "program": "our DFT code", "known_error": "In our tests on 61 crystals, our DFT code and VASP agreed within 0.05 eV on a centre and 1 point on a share nine times in ten, but another choice of orbitals often changes a share by 10 to 60% of itself, and typically moves a centre by 0.1 eV, or by 0.3 for an early metal's d and 0.7 for a metal's p."}, "notes": ["Our DFT code projects the states on free atoms' orbitals, made orthogonal by Löwdin's method, and our own script averages over energy, so counts and shares are approximate.", "A shell's centre is the mean energy of the middle 80% of its filled states, over all its element's atoms, and its marks are the means around their 10% and 90% points. Its count includes its share of the bonds, so a formally empty shell has one too.", "Energies are from the Fermi level, and states are counted down to −17 eV. A shell may have gaps between its marks, so its centre is a mean and needn't be a level. Weight in a distant band can pull a mark far out, and the centre too.", "Densities of states are of both spins, and are converged to about 5%, except beside narrow peaks and in dips. Those at the Fermi level are averaged over about 0.1 eV, so beside a steep edge they take in its tail.", "The rest of the states lies in shells that aren't named, such as most elements' outer s, or in no orbital, as between the atoms.", "These states are calculated without spin–orbit coupling, which would split In 5p and Sn 5p.", "The remaining notes are on the crystal's structure and ground state.", "r²SCAN puts grey tin, the reference for Sn, about 0.1 eV per atom too far below white tin, the metal (against the real difference in Mehl et al., arXiv:2010.07168). So a metal's formation energy can be about 0.1 eV too high for each Sn atom, as our fit to measured intermetallics also finds, with a wide scatter. That changes its energy above the hull only where elemental Sn is a competing phase."], "values": {"filled_shells": {"In 5s": {"electrons_per_atom": 1.4, "centre_eV": -4.42, "lower_mark_eV": -8.4, "upper_mark_eV": -1.0}, "In 5p": {"electrons_per_atom": 1.6, "centre_eV": -3.91, "lower_mark_eV": -9.0, "upper_mark_eV": -0.6}, "Ga 4s": {"electrons_per_atom": 1.3, "centre_eV": -5.38, "lower_mark_eV": -9.7, "upper_mark_eV": -1.3}, "Ga 4p": {"electrons_per_atom": 1.9, "centre_eV": -4.06, "lower_mark_eV": -8.9, "upper_mark_eV": -0.6}, "Sn 5s": {"electrons_per_atom": 1.6, "centre_eV": -6.44, "lower_mark_eV": -9.9, "upper_mark_eV": -1.8}, "Sn 5p": {"electrons_per_atom": 2.3, "centre_eV": -3.23, "lower_mark_eV": -7.9, "upper_mark_eV": -0.5}}, "states_at_the_fermi_level_per_eV_per_atom": 0.46, "mean_states_per_eV_per_atom_in_ranges_from_the_fermi_level": {"−1.5 to 0 eV": 0.46, "−0.3 to 0 eV": 0.46, "0 to 0.3 eV": 0.46, "0 to 1.5 eV": 0.48}, "shares_at_the_fermi_level_percent": {"Sn 5p": 38, "In 5p": 24, "Ga 4p": 13, "In 5s": 11, "Sn 5s": 6, "Ga 4s": 4, "the rest": 3}, "states_at_the_fermi_level_per_eV_per_atom_of_its_element": {"In 5s": 0.13, "In 5p": 0.28, "Ga 4s": 0.098, "Ga 4p": 0.31, "Sn 5s": 0.075, "Sn 5p": 0.44}}, "structure": {"cell": {"a": 11.907, "b": 3.391, "c": 8.221, "beta": 130.7}, "sites": [["In", "4i", 0.4275, 0, 0.634], ["Ga", "2a", 0, 0, 0], ["Sn", "4i", 0.2324, 0, 0.8063]], "relaxed_in": "r²SCAN", "starting_structure": "a calculated one from the Alexandria database"}, "ground_state": {"method": "r²SCAN", "program": "our DFT code", "energy_above_hull_meV_per_atom": 131, "magnetic_order": "none"}, "notes_on_the_results": {"notes": ["Within 1.5 eV of the Fermi level the density of states, per eV and atom and averaged over about 0.1 eV, is highest (0.53) at +1.35 eV. Within 1.5 eV of the Fermi level it is lowest (0.43) at the lower end of that range."]}, "run_times": {"this_property": ["Our DFT code, r²SCAN single point with density of states (5 atoms, 11×11×11 k-mesh, 21×21×21 k-mesh for the density of states): 60 s on 16 vCPUs (AMD EPYC)."]}}